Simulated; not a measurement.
{"material": "amorphous SiO₂/largely crystalline HfO₂ with an oxide layer of 50% Ge and 50% Ti", "family": "dipole layers between amorphous silica and largely crystalline hafnia", "design": {"dopant": "Ge", "codopant": "Ti", "share": 50}, "added_cations_1e14_per_cm2": {"Ge": 3.63, "Ti": 3.63}, "method": "Learned potentials made this structure. NEP89 quenched the two films, and PET-MAD relaxed them, and then, with every mass set to 25 u, melted the middle of the stack at 5000 K, held it at 3200 K for 4.5 ps, cooled it to 1400 K in 9 ps and then to 100 K, and relaxed it. r²SCAN at 500 eV (PAW, Γ point, dipole correction) then relaxed it for up to 12 steps, towards 0.12 eV/Å. Atoms tagged 0 stayed where the potentials put them, and those tagged 2 moved as one body. The undoped stacks' and crystalline oxides' values were calculated beforehand in the DFT code, with the same PAW files. A threshold shift is the vacuum step of a blank, which is the same stack with a layer of HfO₂, less this stack's.", "check_against_measurements": "This method missed its check: for six elements, differences between mean shifts were 0.32 V off, where 0.25 was allowed and predicting no change gives 0.44. That supports a large change's direction, and not its size. The other quantities are unchecked. No measured shift was compared for Ge. Measured with Ti alone, in other stacks: about +0.25 V for 1 nm of its oxide (Maeng et al., Applied Physics Letters 96, 082905, 2010).", "limits": "There is no silicon channel, gate metal or fixed charge, and the layer was put at the interface by hand. The potentials have no explicit long-range electrostatics. PET-MAD's energies favour large dipoles more than r²SCAN's do, so it probably exaggerates differences between layers. The slab's free faces can set its gap. The melt's height is fixed by an assumed volume for each oxide, which the added thickness mostly repeats.", "note": "This is one small glass. Its step scatters from glass to glass by 0.6 to 1.2 V, depending on the layer, so only the mean of many is a prediction. A state's shares are as the DFT code divides it among the atoms, and another division would give other shares.", "zero_of_the_shifts": "The blank only adds HfO₂ to HfO₂, which should shift nothing, yet its vacuum step lies 0.26 ± 0.05 V from that of the stack with no layer, for an unknown cause. So the zero of these shifts is unsure by about that much, and those from the blank were mostly more negative than the measured ones. This layer's mean shift is negative from the blank and positive from the stack with no layer, so the calculation doesn't show which way it moves a threshold.", "threshold_shift_of_all_cells_V": {"mean": -0.12, "standard_error": 0.07, "cells": 124, "mean_from_the_stack_with_no_layer": 0.134}, "r2SCAN": {"vacuum_step_hafnia_less_silica_eV": -0.885, "slab_gap_eV": 3.28, "highest_filled_state_shares": {"Si": 0.0, "O": 0.96, "Hf": 0.04, "Ge": 0.0, "Ti": 0.0}, "lowest_empty_state_shares": {"Si": 0.01, "O": 0.19, "Hf": 0.02, "Ge": 0.01, "Ti": 0.77}, "threshold_shift_V": -0.533, "largest_force_left_eV_per_angstrom": 0.073, "dopants": {"Ge": {"effective_coordination_number": 4.07, "oxygen_bond_angstrom": 1.772, "share_of_its_oxygens_on_Si": 0.27, "share_of_its_oxygens_on_Hf": 0.53}, "Ti": {"effective_coordination_number": 4.19, "oxygen_bond_angstrom": 1.861, "share_of_its_oxygens_on_Si": 0.31, "share_of_its_oxygens_on_Hf": 0.62}}, "Si_O_Si_bridges": 42, "oxygens_on_one_Si": 12, "O_O_bonds": 0}, "structure_from_the_learned_potentials": {"cell_angstrom": [10.5, 10.5, 29.0], "elements": "Si O O Si Si Si Si O O Si Si O Si O O O O O O Si O O Si O O O O Si O Si O Si O O O O O O Si O O O Si O Si O Si Si O Si O Si Si O O Si O O O O O O O Si O Si O O O O O O O O O Hf Hf Hf O O O Hf O Hf O Hf O Hf Hf Hf O O O Hf O O Hf Hf O O Hf Hf O O O Hf O O Hf O O Hf O O O O O Hf Hf O O Hf O O Hf O O Hf Hf O O O O O O O O O O O Hf O O O Ge Ti Ti O O O Ge O O Ti O Ge O Ti O O O Ge O O O O O O", "tags": "000110000011010101110110011001011111011101001111100011011110010010101010121212222212222122112112112121211122111211212122112212222111211211211122111111111111111111111111", "positions_angstrom": [[0.76, 0.581, 5.969], [4.452, 4.374, 8.135], [8.65, 3.185, 6.858], [6.576, 10.463, 13.49], [9.244, 4.052, 10.601], [4.683, 7.5, 6.668], [5.706, 1.906, 6.061], [0.191, 9.733, 6.676], [2.17, 0.05, 5.316], [8.631, 1.666, 6.269], [7.959, 6.708, 10.817], [5.668, 4.998, 10.618], [9.533, 9.768, 7.818], [9.556, 3.67, 15.398], [4.379, 6.017, 6.055], [0.132, 4.076, 11.448], [1.183, 1.844, 6.894], [10.23, 1.834, 12.792], [8.533, 2.609, 10.958], [0.854, 2.787, 12.121], [5.341, 3.475, 5.797], [5.83, 10.437, 9.5], [8.636, 2.003, 12.473], [3.704, 10.429, 7.571], [3.813, 7.754, 8.024], [2.05, 10.105, 13.186], [8.231, 5.154, 11.184], [9.352, 4.511, 7.462], [2.787, 3.875, 6.158], [3.492, 6.903, 13.884], [4.206, 8.718, 5.678], [8.197, 2.891, 15.112], [10.146, 9.79, 9.317], [4.83, 7.776, 14.183], [6.345, 6.886, 15.992], [7.971, 3.052, 13.509], [7.197, 1.58, 5.518], [5.234, 8.203, 10.334], [4.281, 4.868, 9.712], [7.225, 7.357, 12.113], [8.646, 0.603, 7.511], [3.478, 3.775, 10.604], [1.56, 3.396, 7.105], [2.054, 3.38, 8.651], [3.782, 7.818, 9.71], [1.905, 3.29, 13.236], [1.858, 8.914, 12.06], [2.665, 2.571, 9.899], [2.674, 8.708, 10.588], [7.62, 7.162, 7.817], [9.89, 1.242, 5.276], [4.726, 0.668, 8.601], [6.261, 9.437, 10.716], [1.592, 1.971, 10.934], [8.622, 8.436, 7.814], [9.556, 8.973, 10.596], [7.216, 6.808, 9.347], [3.704, 1.408, 9.589], [5.014, 3.188, 12.768], [9.582, 4.357, 9.058], [0.354, 4.46, 6.826], [0.256, 9.116, 11.704], [4.675, 0.869, 5.342], [4.265, 4.461, 6.51], [7.929, 9.422, 10.648], [3.661, 10.243, 5.946], [3.48, 6.243, 9.957], [8.454, 5.859, 7.233], [2.353, 7.584, 12.928], [5.608, 1.663, 7.678], [5.764, 9.947, 12.18], [6.298, 7.531, 6.93], [8.624, 5.416, 17.437], [6.588, 1.532, 23.722], [6.66, 6.507, 18.858], [5.15, 1.53, 22.196], [4.93, 8.565, 16.342], [10.406, 5.026, 22.192], [6.263, 10.279, 21.909], [9.033, 5.025, 23.66], [3.737, 6.786, 21.717], [10.4, 1.53, 22.193], [0.456, 5.773, 16.17], [5.148, 8.532, 22.202], [3.735, 10.284, 21.714], [7.736, 10.279, 23.294], [8.995, 3.27, 21.709], [4.17, 6.822, 19.585], [7.738, 6.778, 23.294], [7.739, 3.275, 23.292], [3.134, 9.301, 15.676], [2.711, 8.474, 19.849], [3.777, 8.536, 23.674], [0.95, 1.771, 17.927], [4.82, 4.96, 20.134], [8.989, 6.78, 21.71], [3.324, 0.033, 19.584], [9.342, 10.339, 19.569], [1.336, 8.531, 23.721], [1.32, 3.842, 17.361], [2.486, 6.78, 23.299], [8.531, 3.148, 19.618], [6.272, 3.279, 21.901], [5.047, 1.268, 20.012], [6.7, 9.642, 17.104], [4.68, 3.194, 19.052], [1.022, 3.278, 21.901], [6.594, 5.026, 23.722], [8.507, 9.975, 16.192], [9.016, 8.007, 17.361], [2.924, 6.247, 15.224], [2.488, 3.278, 23.295], [4.404, 9.936, 18.058], [5.183, 8.666, 20.124], [1.015, 6.78, 21.908], [2.758, 1.966, 18.923], [1.013, 10.281, 21.908], [8.565, 6.862, 19.221], [2.484, 10.281, 23.298], [9.029, 8.53, 23.665], [7.846, 8.906, 19.573], [6.274, 10.115, 19.1], [3.779, 1.531, 23.67], [3.744, 3.277, 21.713], [2.456, 5.689, 17.126], [6.264, 6.781, 21.911], [1.342, 5.028, 23.721], [10.4, 8.531, 22.194], [5.155, 5.028, 22.198], [9.338, 5.054, 19.915], [6.847, 3.54, 15.842], [10.318, 8.348, 19.877], [8.985, 10.281, 21.707], [9.623, 2.939, 17.946], [7.714, 1.072, 19.492], [6.589, 8.529, 23.724], [4.494, 4.599, 17.514], [5.675, 0.889, 14.498], [1.336, 1.534, 23.723], [10.246, 1.641, 20.033], [6.483, 5.306, 17.264], [1.343, 10.291, 18.818], [3.782, 5.029, 23.666], [9.029, 1.525, 23.667], [3.524, 3.702, 13.586], [1.679, 10.082, 15.053], [5.337, 2.298, 15.692], [2.458, 5.958, 19.07], [4.158, 7.241, 17.552], [9.625, 0.247, 17.632], [1.297, 8.46, 18.864], [3.804, 3.221, 15.212], [1.431, 1.037, 16.123], [7.048, 7.187, 14.086], [8.734, 7.051, 14.728], [5.63, 4.801, 12.351], [10.441, 9.162, 15.353], [10.052, 7.408, 16.029], [8.25, 1.313, 15.509], [7.164, 9.248, 14.44], [7.882, 0.631, 12.768], [10.074, 4.378, 16.912], [6.732, 3.638, 18.822], [6.565, 5.424, 13.631], [3.919, 5.442, 13.029], [9.423, 7.359, 10.511], [5.151, 1.929, 17.345], [1.258, 7.653, 17.352]]}, "structure_after_r2SCAN": {"cell_angstrom": [10.5, 10.5, 29.0], "elements": "Si O O Si Si Si Si O O Si Si O Si O O O O O O Si O O Si O O O O Si O Si O Si O O O O O O Si O O O Si O Si O Si Si O Si O Si Si O O Si O O O O O O O Si O Si O O O O O O O O O Hf Hf Hf O O O Hf O Hf O Hf O Hf Hf Hf O O O Hf O O Hf Hf O O Hf Hf O O O Hf O O Hf O O Hf O O O O O Hf Hf O O Hf O O Hf O O Hf Hf O O O O O O O O O O O Hf O O O Ge Ti Ti O O O Ge O O Ti O Ge O Ti O O O Ge O O O O O O", "tags": "000110000011010101110110011001011111011101001111100011011110010010101010121212222212222122112112112121211122111211212122112212222111211211211122111111111111111111111111", "positions_angstrom": [[0.76, 0.581, 5.969], [4.452, 4.374, 8.135], [8.65, 3.185, 6.858], [6.603, 10.346, 13.328], [9.238, 3.967, 10.564], [4.683, 7.5, 6.668], [5.706, 1.906, 6.061], [0.191, 9.733, 6.676], [2.17, 0.05, 5.316], [8.631, 1.666, 6.269], [7.966, 6.603, 10.745], [5.695, 4.892, 10.524], [9.533, 9.768, 7.818], [9.585, 3.564, 15.085], [4.379, 6.017, 6.055], [0.094, 4.001, 11.447], [1.183, 1.844, 6.894], [10.226, 1.705, 12.692], [8.579, 2.48, 10.786], [0.837, 2.701, 12.066], [5.341, 3.475, 5.797], [5.826, 10.358, 9.427], [8.65, 1.852, 12.291], [3.704, 10.429, 7.571], [3.813, 7.754, 8.024], [2.119, 10.088, 12.958], [8.201, 5.048, 11.143], [9.352, 4.511, 7.462], [2.787, 3.875, 6.158], [3.552, 6.817, 13.656], [4.206, 8.718, 5.678], [8.231, 2.755, 14.868], [10.16, 9.75, 9.306], [4.896, 7.65, 13.989], [6.495, 6.78, 15.768], [7.928, 2.91, 13.274], [7.197, 1.58, 5.518], [5.234, 8.107, 10.276], [4.268, 4.83, 9.707], [7.207, 7.263, 12.0], [8.646, 0.603, 7.511], [3.45, 3.75, 10.609], [1.56, 3.396, 7.105], [2.054, 3.38, 8.651], [3.774, 7.766, 9.672], [1.916, 3.212, 13.142], [1.868, 8.86, 11.914], [2.659, 2.546, 9.884], [2.656, 8.697, 10.449], [7.62, 7.162, 7.817], [9.89, 1.242, 5.276], [4.726, 0.668, 8.601], [6.261, 9.336, 10.617], [1.556, 1.911, 10.853], [8.622, 8.436, 7.814], [9.552, 8.866, 10.535], [7.196, 6.741, 9.308], [3.736, 1.412, 9.604], [5.061, 3.092, 12.69], [9.582, 4.357, 9.058], [0.354, 4.46, 6.826], [0.244, 8.989, 11.648], [4.675, 0.869, 5.342], [4.265, 4.461, 6.51], [7.924, 9.3, 10.544], [3.661, 10.243, 5.946], [3.465, 6.201, 9.948], [8.454, 5.859, 7.233], [2.395, 7.532, 12.754], [5.608, 1.663, 7.678], [5.738, 9.853, 12.061], [6.298, 7.531, 6.93], [8.693, 5.229, 17.162], [6.723, 1.353, 23.367], [6.782, 6.345, 18.583], [5.285, 1.352, 21.841], [5.033, 8.473, 16.077], [10.54, 4.847, 21.837], [6.397, 10.101, 21.554], [9.168, 4.846, 23.305], [3.871, 6.607, 21.362], [10.535, 1.352, 21.838], [0.533, 5.611, 15.905], [5.282, 8.353, 21.847], [3.869, 10.105, 21.359], [7.87, 10.1, 22.939], [9.129, 3.092, 21.354], [4.28, 6.661, 19.238], [7.873, 6.6, 22.939], [7.874, 3.097, 22.937], [3.224, 9.184, 15.406], [2.844, 8.317, 19.507], [3.912, 8.357, 23.319], [1.054, 1.634, 17.652], [4.929, 4.808, 19.804], [9.123, 6.602, 21.354], [3.448, -0.14, 19.251], [9.492, 10.155, 19.23], [1.471, 8.352, 23.366], [1.399, 3.679, 17.076], [2.62, 6.602, 22.944], [8.627, 2.976, 19.279], [6.406, 3.1, 21.546], [5.176, 1.095, 19.683], [6.867, 9.495, 16.846], [4.751, 3.029, 18.786], [1.156, 3.1, 21.546], [6.729, 4.848, 23.367], [8.632, 9.836, 15.885], [9.181, 7.83, 17.055], [2.94, 6.085, 14.928], [2.622, 3.1, 22.94], [4.546, 9.79, 17.728], [5.298, 8.497, 19.774], [1.149, 6.602, 21.553], [2.863, 1.807, 18.641], [1.147, 10.103, 21.553], [8.694, 6.683, 18.907], [2.618, 10.103, 22.943], [9.164, 8.352, 23.309], [7.996, 8.735, 19.26], [6.426, 9.947, 18.811], [3.913, 1.352, 23.315], [3.878, 3.098, 21.358], [2.556, 5.489, 16.816], [6.398, 6.603, 21.556], [1.476, 4.849, 23.366], [10.534, 8.352, 21.839], [5.289, 4.849, 21.842], [9.498, 4.869, 19.585], [6.901, 3.394, 15.619], [10.465, 8.161, 19.524], [9.12, 10.102, 21.352], [9.695, 2.757, 17.602], [7.86, 0.906, 19.172], [6.724, 8.351, 23.369], [4.579, 4.464, 17.253], [5.708, 0.767, 14.324], [1.471, 1.355, 23.368], [10.395, 1.467, 19.678], [6.571, 5.141, 17.007], [1.474, 10.114, 18.466], [3.917, 4.851, 23.311], [9.163, 1.347, 23.312], [3.536, 3.679, 13.414], [1.773, 9.985, 14.814], [5.343, 2.228, 15.436], [2.532, 5.835, 18.743], [4.268, 7.09, 17.211], [9.755, 0.097, 17.31], [1.439, 8.284, 18.507], [3.814, 3.215, 15.049], [1.538, 0.951, 15.834], [7.144, 7.064, 13.948], [8.877, 6.968, 14.45], [5.737, 4.674, 12.252], [10.556, 9.068, 15.059], [10.223, 7.284, 15.719], [8.332, 1.178, 15.235], [7.214, 9.122, 14.24], [7.905, 0.479, 12.569], [10.148, 4.218, 16.61], [6.82, 3.468, 18.522], [6.651, 5.287, 13.543], [4.003, 5.373, 12.806], [9.429, 7.25, 10.424], [5.185, 1.804, 17.069], [1.431, 7.534, 16.969]]}, "run_times": ["melt and quench of 2 cells with the learned potential PET-MAD, 64 runs (168 atoms): 2,103 to 5,665 s each on 4 vCPUs (AMD EPYC, Intel Xeon).", "r²SCAN relaxation, 126 runs (168 atoms): 106 to 608 s each on 16 vCPUs (AMD EPYC, Intel Xeon).", "HSE06 single point, 4 runs (168 atoms): 455 to 755 s each on 16 vCPUs (AMD EPYC)."]}